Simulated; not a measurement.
{"material": "amorphous La₀.₆Zr₀.₄O₁.₇ on Si", "family": "amorphous insulators on silicon, germanium and other cubic channels", "design": {"channel": "Si", "host": "La", "guest": "Zr", "share": 0.4, "nitrogen": 0}, "what": "one periodic stack of amorphous La₀.₆Zr₀.₄O₁.₇ and Si(001), with two interfaces", "formula": "La24Zr16O84Si88", "method": "A stack is periodic, with two abrupt interfaces on Si(001), and has no native oxide, interlayer, hydrogen or fixed charge. The insulator has just enough extra anions to take the electrons of the faces' cut bonds. The insulator was melted and quenched between the faces by the learned potential PET-MAD, with every mass set to 25 u, under restraints that keep the channel whole, its back bonds free of anions, the anions apart and the film unpolarised. Then r²SCAN relaxed it for up to about eight steps at one k-point, with the channel's inner planes held, and lined up the two sides by the potentials at their atoms. The insulator's edges are medians over 6 cells of the glass alone, which PET-MAD quenched and r²SCAN relaxed. They are from PBE0 with 1/ε∞ of exact exchange, in one snapshot of PET-MAD's zero-point and 300 K vibrations. The channel's edges are HSE06's at r²SCAN's lattice, with the valence edge raised as spin–orbit coupling raises r²SCAN's. The code is our DFT code, but for the channel's lattice and spin–orbit shift and the glass's ε∞, which are VASP's.", "check_against_measurements": {"summary": "This method failed its check, against internal photoemission from one group on 12 channels and photoemission from seven groups on silicon. Between channels, a change in the insulator's conduction edge over the channel's valence edge was 0.68 eV off (root mean square), where 0.5 was allowed and predicting no change gives 0.70. A change of insulator was 0.69 eV off for electrons, against 0.64, and 0.87 for holes, against 0.92. Without silica, both were about twice as far off as predicting no change. Against internal photoemission, the conduction edges of insulators other than silica lay 0.5 eV too low on silicon, on average, and 0.5 eV too high on germanium. Barriers for holes were 0.7 eV too high on average, and Al₂O₃'s and HfO₂'s on silicon 0.9 to 2.3 eV too high. Nine of the alloy channels weren't compared, SiGe among them. The channel's gap, which the barrier for electrons subtracts, is unchecked, as are the density, the permittivity and the bonds.", "properties": {}}, "caveats": ["The potential feels no long-range field, and it sets where the ions near the interface end up, and so the interface's dipole. Melting eight pairs again in r²SCAN moved their mean barriers by up to 0.7 eV, and the standard errors leave that out.", "A stack has a gap if r²SCAN gives it over 0.3 eV at its one k-point. The others are averaged in, and the mean is unsound if they are the majority.", "By our own rule, a cell is partly crystallised if its cations' strongest Bragg peak is over half a perfect crystal's. Glassy ones have 0.15 to 0.4 of it, and some lie between.", "The hybrid's gaps of these glasses can miss those of real films by about 2 eV either way. Silica's is 9.9 eV against a measured 8.9 (Afanas'ev and Stesmans, 2000)."], "against_photoemission": "This very pair wasn't compared. In the check's AlLaO₃ on Si, the insulator's conduction edge over the channel's valence edge is within 0.1 eV of one group's measured value, and the barrier for holes is 0.36 eV above what follows from that group's gap of the insulator. In the check's LaLuO₃ on Si, the insulator's conduction edge over the channel's valence edge is 0.12 eV below one group's measured value, and the barrier for holes is 0.21 eV above what follows from that group's gap of the insulator. In the check's LaScO₃ on Si, the insulator's conduction edge over the channel's valence edge is 0.18 eV below one group's measured value, and the barrier for holes is within 0.1 eV of what follows from that group's gap of the insulator. This design may miss by another amount.", "this_stack": {"electron_barrier_ev": 2.377, "hole_barrier_ev": 2.053, "r2scan_gap_at_one_k_point_ev": 1.248}, "mean_of_all_stacks": {"electron_barrier_ev": 1.835, "hole_barrier_ev": 2.598, "percent_with_a_gap": 100.0}, "partly_crystallised": false, "strongest_bragg_peak_of_the_cations": 0.303, "mean_atom_of_the_channel_faces": {"bonds_to_insulator_anions": 2.0, "bonds_to_insulator_cations": 0.0, "bonds_along_the_face": 0.0, "share_with_under_four_bonds": 0.0}, "largest_force_left_ev_angstrom": 0.104, "quench_ps": 13.8, "structure_from_learned_potential": {"lattice_angstrom": [[10.88, 0.0, 0.0], [0.0, 10.88, 0.0], [0.0, 0.0, 32.043]], "sites_fractional": [["Si", 0.9744, 0.9737, 0.426], ["Si", 0.2701, 0.2732, 0.4154], ["Si", 0.0386, 0.518, 0.4254], ["Si", 0.2488, 0.7211, 0.4258], ["Si", 0.5369, 0.008, 0.4293], ["Si", 0.7403, 0.2198, 0.4255], ["Si", 0.4787, 0.476, 0.4249], ["Si", 0.7666, 0.7699, 0.4253], ["Si", 0.1284, 0.3826, 0.3766], ["Si", 0.3843, 0.1151, 0.385], ["Si", 0.1299, 0.8698, 0.3873], ["Si", 0.3797, 0.6178, 0.3801], ["Si", 0.632, 0.3716, 0.3864], ["Si", 0.8766, 0.1166, 0.3807], ["Si", 0.6323, 0.8753, 0.3809], ["Si", 0.881, 0.623, 0.387], ["Si", 0.9989, 0.249, 0.3392], ["Si", 0.2505, 0.9971, 0.3423], ["Si", 0.0023, 0.7493, 0.3419], ["Si", 0.2539, 0.5039, 0.3361], ["Si", 0.5039, 0.2491, 0.3415], ["Si", 0.7499, 0.0003, 0.3375], ["Si", 0.5018, 0.7512, 0.3399], ["Si", 0.7533, 0.5001, 0.3427], ["Si", 0.125, 0.125, 0.2971], ["Si", 0.375, 0.375, 0.2971], ["Si", 0.125, 0.625, 0.2971], ["Si", 0.375, 0.875, 0.2971], ["Si", 0.625, 0.125, 0.2971], ["Si", 0.875, 0.375, 0.2971], ["Si", 0.625, 0.625, 0.2971], ["Si", 0.875, 0.875, 0.2971], ["Si", 0.0, 0.0, 0.2547], ["Si", 0.25, 0.25, 0.2547], ["Si", 0.0, 0.5, 0.2547], ["Si", 0.25, 0.75, 0.2547], ["Si", 0.5, 0.0, 0.2547], ["Si", 0.75, 0.25, 0.2547], ["Si", 0.5, 0.5, 0.2547], ["Si", 0.75, 0.75, 0.2547], ["Si", 0.125, 0.375, 0.2122], ["Si", 0.375, 0.125, 0.2122], ["Si", 0.125, 0.875, 0.2122], ["Si", 0.375, 0.625, 0.2122], ["Si", 0.625, 0.375, 0.2122], ["Si", 0.875, 0.125, 0.2122], ["Si", 0.625, 0.875, 0.2122], ["Si", 0.875, 0.625, 0.2122], ["Si", 0.0, 0.25, 0.1698], ["Si", 0.25, 0.0, 0.1698], ["Si", 0.0, 0.75, 0.1698], ["Si", 0.25, 0.5, 0.1698], ["Si", 0.5, 0.25, 0.1698], ["Si", 0.75, 0.0, 0.1698], ["Si", 0.5, 0.75, 0.1698], ["Si", 0.75, 0.5, 0.1698], ["Si", 0.125, 0.125, 0.1273], ["Si", 0.375, 0.375, 0.1273], ["Si", 0.125, 0.625, 0.1273], ["Si", 0.375, 0.875, 0.1273], ["Si", 0.625, 0.125, 0.1273], ["Si", 0.875, 0.375, 0.1273], ["Si", 0.625, 0.625, 0.1273], ["Si", 0.875, 0.875, 0.1273], ["Si", 0.9957, 0.0035, 0.0867], ["Si", 0.2529, 0.2477, 0.085], ["Si", 0.0019, 0.4985, 0.0837], ["Si", 0.2521, 0.7481, 0.0841], ["Si", 0.5009, 0.9988, 0.0827], ["Si", 0.7499, 0.2495, 0.0838], ["Si", 0.4988, 0.5022, 0.0855], ["Si", 0.7489, 0.7507, 0.0846], ["Si", 0.1349, 0.375, 0.0418], ["Si", 0.3723, 0.1228, 0.0402], ["Si", 0.1183, 0.8765, 0.0468], ["Si", 0.3821, 0.6274, 0.0404], ["Si", 0.621, 0.3761, 0.0433], ["Si", 0.8745, 0.122, 0.0408], ["Si", 0.6245, 0.8705, 0.0393], ["Si", 0.8748, 0.6258, 0.0425], ["Si", 0.0339, 0.2215, 0.0035], ["Si", 0.2257, 0.0027, 0.002], ["Si", 0.9825, 0.7735, 0.0028], ["Si", 0.2808, 0.4829, 0.9989], ["Si", 0.48, 0.2716, 0.9998], ["Si", 0.7725, 0.9709, 0.9979], ["Si", 0.5256, 0.7232, 0.994], ["Si", 0.7313, 0.5167, 0.002], ["La", 0.6145, 0.1868, 0.8248], ["La", 0.1055, 0.8185, 0.7268], ["O", 0.2747, 0.0741, 0.5446], ["O", 0.5993, 0.3376, 0.644], ["O", 0.8426, 0.447, 0.8039], ["O", 0.0162, 0.0507, 0.4674], ["O", 0.1102, 0.0688, 0.6083], ["O", 0.4913, 0.7937, 0.8198], ["O", 0.9175, 0.0983, 0.9014], ["O", 0.7965, 0.1948, 0.7789], ["La", 0.8084, 0.7324, 0.6929], ["Zr", 0.8092, 0.9489, 0.8842], ["O", 0.6931, 0.5809, 0.7378], ["O", 0.2341, 0.5441, 0.9557], ["O", 0.6861, 0.6603, 0.8337], ["O", 0.7174, 0.4097, 0.5725], ["O", 0.0053, 0.9973, 0.7779], ["O", 0.6035, 0.4011, 0.8089], ["O", 0.8224, 0.252, 0.4672], ["Zr", 0.5097, 0.7171, 0.4924], ["O", 0.7783, 0.0153, 0.5431], ["La", 0.3851, 0.3943, 0.7779], ["O", 0.992, 0.278, 0.9583], ["O", 0.4769, 0.0978, 0.6811], ["O", 0.5578, 0.8341, 0.7291], ["O", 0.1836, 0.6466, 0.6813], ["Zr", 0.7024, 0.4778, 0.8576], ["O", 0.099, 0.3406, 0.8877], ["O", 0.8598, 0.3755, 0.7127], ["Zr", 0.2029, 0.759, 0.9205], ["La", 0.0001, 0.5091, 0.9309], ["O", 0.3835, 0.8144, 0.6362], ["O", 0.5693, 0.3136, 0.7326], ["O", 0.2786, 0.9521, 0.8145], ["O", 0.3482, 0.4229, 0.7025], ["O", 0.3494, 0.7224, 0.8793], ["La", 0.6718, 0.034, 0.6513], ["O", 0.8656, 0.5408, 0.8794], ["O", 0.5476, 0.2097, 0.9601], ["O", 0.4884, 0.0627, 0.8704], ["Zr", 0.61, 0.7186, 0.7744], ["O", 0.7178, 0.2985, 0.8789], ["O", 0.5204, 0.5975, 0.6292], ["O", 0.9785, 0.6454, 0.7412], ["O", 0.1431, 0.6193, 0.4433], ["Zr", 0.0145, 0.2466, 0.4744], ["O", 0.1365, 0.5165, 0.5829], ["O", 0.6752, 0.818, 0.6388], ["La", 0.5114, 0.4337, 0.5826], ["O", 0.8117, 0.01, 0.7075], ["O", 0.7894, 0.8142, 0.7694], ["O", 0.6768, 0.7258, 0.4622], ["La", 0.8183, 0.3899, 0.6417], ["O", 0.3763, 0.3654, 0.4365], ["O", 0.8794, 0.8714, 0.9842], ["O", 0.281, 0.9151, 0.966], ["O", 0.3789, 0.3745, 0.9834], ["Zr", 0.1009, 0.1694, 0.9099], ["La", 0.7693, 0.238, 0.9429], ["La", 0.2269, 0.5927, 0.5259], ["O", 0.1246, 0.1245, 0.8461], ["O", 0.1225, 0.6291, 0.8881], ["La", 0.1672, 0.3062, 0.5931], ["O", 0.929, 0.8488, 0.8545], ["O", 0.5455, 0.5407, 0.8885], ["O", 0.0544, 0.7205, 0.9627], ["La", 0.0885, 0.982, 0.5423], ["O", 0.3253, 0.3765, 0.5398], ["O", 0.7449, 0.0122, 0.8313], ["Zr", 0.4636, 0.2893, 0.6792], ["O", 0.8228, 0.1671, 0.6243], ["O", 0.4307, 0.6395, 0.5452], ["O", 0.5122, 0.9464, 0.4757], ["O", 0.9106, 0.5832, 0.6517], ["O", 0.0436, 0.3108, 0.6527], ["O", 0.0135, 0.4343, 0.4666], ["La", 0.9235, 0.659, 0.8143], ["La", 0.0724, 0.6929, 0.621], ["O", 0.3305, 0.7482, 0.468], ["Zr", 0.0988, 0.9315, 0.833], ["La", 0.0705, 0.4662, 0.7093], ["La", 0.3952, 0.9843, 0.742], ["O", 0.7204, 0.0229, 0.9535], ["O", 0.3617, 0.3049, 0.8467], ["La", 0.0042, 0.0926, 0.6681], ["O", 0.5059, 0.5398, 0.4694], ["O", 0.5319, 0.9794, 0.5933], ["La", 0.9918, 0.2828, 0.8114], ["O", 0.1263, 0.1105, 0.983], ["O", 0.1353, 0.7807, 0.5542], ["Zr", 0.607, 0.9889, 0.5359], ["O", 0.1429, 0.9079, 0.8939], ["O", 0.2813, 0.1348, 0.9108], ["O", 0.8726, 0.87, 0.4411], ["O", 0.6308, 0.1236, 0.4407], ["Zr", 0.8262, 0.0019, 0.7697], ["O", 0.3544, 0.2594, 0.6253], ["O", 0.4514, 0.6103, 0.7663], ["Zr", 0.3183, 0.7189, 0.8065], ["La", 0.3804, 0.2068, 0.5056], ["Zr", 0.5313, 0.7661, 0.6035], ["La", 0.7862, 0.2297, 0.5486], ["Zr", 0.5432, 0.7246, 0.8783], ["O", 0.5747, 0.1778, 0.5344], ["La", 0.3959, 0.6471, 0.6929], ["O", 0.1969, 0.228, 0.4576], ["O", 0.7953, 0.4484, 0.963], ["O", 0.1257, 0.3528, 0.7681], ["Zr", 0.7259, 0.4007, 0.7538], ["O", 0.1252, 0.7643, 0.8053], ["O", 0.4216, 0.15, 0.7881], ["La", 0.3256, 0.0267, 0.6276], ["O", 0.2147, 0.0057, 0.6944], ["O", 0.9836, 0.8476, 0.6663], ["O", 0.6542, 0.8576, 0.898], ["O", 0.0173, 0.23, 0.5333], ["La", 0.4762, 0.0065, 0.9368], ["O", 0.3046, 0.7862, 0.746], ["O", 0.2842, 0.5436, 0.8201], ["O", 0.6324, 0.6195, 0.9855], ["La", 0.3119, 0.4721, 0.8863], ["O", 0.5959, 0.7999, 0.5413], ["O", 0.4807, 0.7707, 0.9487], ["Zr", 0.3266, 0.1211, 0.8459]]}, "structure_after_r2scan": {"lattice_angstrom": [[10.88, 0.0, 0.0], [0.0, 10.88, 0.0], [0.0, 0.0, 32.043]], "sites_fractional": [["Si", 0.9715, 0.9775, 0.4252], ["Si", 0.2692, 0.2766, 0.4153], ["Si", 0.0381, 0.5217, 0.4241], ["Si", 0.2466, 0.7258, 0.4239], ["Si", 0.5346, 0.012, 0.4274], ["Si", 0.7381, 0.2219, 0.4236], ["Si", 0.4766, 0.4802, 0.4254], ["Si", 0.7652, 0.7729, 0.4249], ["Si", 0.1287, 0.3848, 0.376], ["Si", 0.3822, 0.1183, 0.3847], ["Si", 0.128, 0.8742, 0.3868], ["Si", 0.3789, 0.62, 0.3797], ["Si", 0.6294, 0.3751, 0.3862], ["Si", 0.8749, 0.1184, 0.3796], ["Si", 0.631, 0.8767, 0.3803], ["Si", 0.8794, 0.6253, 0.3868], ["Si", 0.9996, 0.2498, 0.3389], ["Si", 0.2503, 0.9988, 0.3416], ["Si", 0.002, 0.7503, 0.3417], ["Si", 0.2549, 0.5051, 0.3356], ["Si", 0.5035, 0.2504, 0.3413], ["Si", 0.7493, 0.0001, 0.3369], ["Si", 0.5021, 0.7515, 0.3394], ["Si", 0.753, 0.501, 0.3422], ["Si", 0.125, 0.125, 0.2971], ["Si", 0.375, 0.375, 0.2971], ["Si", 0.125, 0.625, 0.2971], ["Si", 0.375, 0.875, 0.2971], ["Si", 0.625, 0.125, 0.2971], ["Si", 0.875, 0.375, 0.2971], ["Si", 0.625, 0.625, 0.2971], ["Si", 0.875, 0.875, 0.2971], ["Si", 0.0, 0.0, 0.2547], ["Si", 0.25, 0.25, 0.2547], ["Si", 0.0, 0.5, 0.2547], ["Si", 0.25, 0.75, 0.2547], ["Si", 0.5, 0.0, 0.2547], ["Si", 0.75, 0.25, 0.2547], ["Si", 0.5, 0.5, 0.2547], ["Si", 0.75, 0.75, 0.2547], ["Si", 0.125, 0.375, 0.2122], ["Si", 0.375, 0.125, 0.2122], ["Si", 0.125, 0.875, 0.2122], ["Si", 0.375, 0.625, 0.2122], ["Si", 0.625, 0.375, 0.2122], ["Si", 0.875, 0.125, 0.2122], ["Si", 0.625, 0.875, 0.2122], ["Si", 0.875, 0.625, 0.2122], ["Si", 0.0, 0.25, 0.1698], ["Si", 0.25, 0.0, 0.1698], ["Si", 0.0, 0.75, 0.1698], ["Si", 0.25, 0.5, 0.1698], ["Si", 0.5, 0.25, 0.1698], ["Si", 0.75, 0.0, 0.1698], ["Si", 0.5, 0.75, 0.1698], ["Si", 0.75, 0.5, 0.1698], ["Si", 0.125, 0.125, 0.1273], ["Si", 0.375, 0.375, 0.1273], ["Si", 0.125, 0.625, 0.1273], ["Si", 0.375, 0.875, 0.1273], ["Si", 0.625, 0.125, 0.1273], ["Si", 0.875, 0.375, 0.1273], ["Si", 0.625, 0.625, 0.1273], ["Si", 0.875, 0.875, 0.1273], ["Si", 0.9944, 0.0048, 0.0868], ["Si", 0.251, 0.2479, 0.0857], ["Si", 0.9999, 0.4994, 0.0841], ["Si", 0.2507, 0.749, 0.0841], ["Si", 0.4991, 0.9994, 0.0831], ["Si", 0.7483, 0.2512, 0.0843], ["Si", 0.4952, 0.5049, 0.0852], ["Si", 0.7474, 0.7521, 0.0848], ["Si", 0.1288, 0.3722, 0.0431], ["Si", 0.3687, 0.1219, 0.041], ["Si", 0.1169, 0.8776, 0.0469], ["Si", 0.374, 0.6267, 0.0391], ["Si", 0.619, 0.3774, 0.0442], ["Si", 0.8695, 0.1224, 0.0414], ["Si", 0.6208, 0.8715, 0.0397], ["Si", 0.8723, 0.6262, 0.0429], ["Si", 0.0251, 0.2237, 0.0035], ["Si", 0.2189, 0.0077, 0.0015], ["Si", 0.9784, 0.7763, 0.0037], ["Si", 0.2706, 0.4751, 0.9994], ["Si", 0.4769, 0.2709, 0.0019], ["Si", 0.7672, 0.974, 0.9979], ["Si", 0.5199, 0.7268, 0.9944], ["Si", 0.7254, 0.5203, 0.0026], ["La", 0.5925, 0.2056, 0.8219], ["La", 0.0823, 0.8329, 0.7245], ["O", 0.2586, 0.0871, 0.5448], ["O", 0.5775, 0.3595, 0.643], ["O", 0.8186, 0.4646, 0.8026], ["O", 0.0118, 0.0569, 0.4663], ["O", 0.0894, 0.083, 0.6066], ["O", 0.4713, 0.8125, 0.8178], ["O", 0.8953, 0.1135, 0.8981], ["O", 0.7724, 0.2115, 0.7767], ["La", 0.7843, 0.7498, 0.6905], ["Zr", 0.7875, 0.9645, 0.8815], ["O", 0.6701, 0.5997, 0.7358], ["O", 0.2131, 0.521, 0.9559], ["O", 0.6645, 0.6783, 0.8319], ["O", 0.703, 0.4233, 0.571], ["O", 0.982, 0.0128, 0.7753], ["O", 0.5813, 0.4203, 0.8075], ["O", 0.8189, 0.2597, 0.4649], ["Zr", 0.5057, 0.7276, 0.4912], ["O", 0.7725, 0.0282, 0.5409], ["La", 0.3605, 0.4154, 0.7761], ["O", 0.9808, 0.281, 0.9589], ["O", 0.4559, 0.1169, 0.6789], ["O", 0.5369, 0.8556, 0.7272], ["O", 0.1603, 0.6645, 0.6788], ["Zr", 0.6833, 0.4943, 0.8562], ["O", 0.0682, 0.351, 0.8846], ["O", 0.8379, 0.3921, 0.7121], ["Zr", 0.1827, 0.7855, 0.9179], ["La", 0.9866, 0.5195, 0.9281], ["O", 0.365, 0.8333, 0.6336], ["O", 0.5451, 0.3336, 0.7311], ["O", 0.2569, 0.9652, 0.8139], ["O", 0.3238, 0.4406, 0.7006], ["O", 0.3334, 0.7531, 0.8799], ["La", 0.6507, 0.0517, 0.6493], ["O", 0.8466, 0.5581, 0.8777], ["O", 0.5416, 0.2089, 0.9616], ["O", 0.4692, 0.0829, 0.8685], ["Zr", 0.5876, 0.7387, 0.7722], ["O", 0.6958, 0.3152, 0.8775], ["O", 0.5024, 0.618, 0.6281], ["O", 0.9561, 0.661, 0.739], ["O", 0.1408, 0.6249, 0.4414], ["Zr", 0.0094, 0.2543, 0.4731], ["O", 0.1168, 0.5339, 0.5811], ["O", 0.6561, 0.8368, 0.6364], ["La", 0.4988, 0.4554, 0.5812], ["O", 0.7912, 0.0279, 0.705], ["O", 0.767, 0.8316, 0.7672], ["O", 0.6755, 0.7301, 0.4618], ["La", 0.7969, 0.4032, 0.6407], ["O", 0.375, 0.3688, 0.4365], ["O", 0.8745, 0.8737, 0.9859], ["O", 0.2705, 0.926, 0.9632], ["O", 0.3769, 0.3738, 0.9861], ["Zr", 0.0799, 0.1799, 0.9073], ["La", 0.7564, 0.2478, 0.94], ["La", 0.214, 0.609, 0.5253], ["O", 0.1038, 0.1401, 0.8428], ["O", 0.1142, 0.6429, 0.8885], ["La", 0.1469, 0.3249, 0.5922], ["O", 0.9071, 0.8643, 0.8522], ["O", 0.5261, 0.5582, 0.8876], ["O", 0.051, 0.7256, 0.9634], ["La", 0.0674, 0.9943, 0.5416], ["O", 0.3098, 0.3985, 0.5393], ["O", 0.7226, 0.0283, 0.829], ["Zr", 0.4405, 0.3084, 0.6774], ["O", 0.7997, 0.1841, 0.6211], ["O", 0.4201, 0.6578, 0.5439], ["O", 0.5079, 0.9484, 0.4733], ["O", 0.8854, 0.5998, 0.6493], ["O", 0.0226, 0.3268, 0.6511], ["O", 0.012, 0.4416, 0.4659], ["La", 0.898, 0.6765, 0.8107], ["La", 0.0461, 0.7084, 0.6185], ["O", 0.3264, 0.756, 0.466], ["Zr", 0.0748, 0.9488, 0.83], ["La", 0.0492, 0.4827, 0.7074], ["La", 0.3709, 0.0044, 0.7386], ["O", 0.7171, 0.0273, 0.9536], ["O", 0.3374, 0.322, 0.8448], ["La", 0.9867, 0.1054, 0.667], ["O", 0.5032, 0.5468, 0.4694], ["O", 0.5155, 0.9934, 0.5889], ["La", 0.9712, 0.3033, 0.8105], ["O", 0.1178, 0.1135, 0.9839], ["O", 0.1155, 0.7934, 0.5521], ["Zr", 0.6016, 0.9995, 0.5328], ["O", 0.113, 0.9308, 0.8927], ["O", 0.2591, 0.1486, 0.9086], ["O", 0.871, 0.8734, 0.4407], ["O", 0.6323, 0.1234, 0.4394], ["Zr", 0.8028, 0.0206, 0.7674], ["O", 0.3355, 0.2758, 0.6228], ["O", 0.4283, 0.6319, 0.7636], ["Zr", 0.2981, 0.7427, 0.8041], ["La", 0.366, 0.2225, 0.5088], ["Zr", 0.5138, 0.785, 0.6009], ["La", 0.7744, 0.2442, 0.5464], ["Zr", 0.5244, 0.7414, 0.8761], ["O", 0.567, 0.1871, 0.5302], ["La", 0.3736, 0.6665, 0.6901], ["O", 0.1928, 0.2325, 0.4569], ["O", 0.7884, 0.4539, 0.9631], ["O", 0.1057, 0.3763, 0.7676], ["Zr", 0.702, 0.4203, 0.7521], ["O", 0.1034, 0.7808, 0.8034], ["O", 0.3978, 0.1661, 0.7861], ["La", 0.3064, 0.0429, 0.6241], ["O", 0.1911, 0.0254, 0.692], ["O", 0.962, 0.8642, 0.6637], ["O", 0.6282, 0.8796, 0.8961], ["O", 0.0063, 0.2425, 0.5319], ["La", 0.4654, 0.0142, 0.9338], ["O", 0.2822, 0.8066, 0.7435], ["O", 0.2698, 0.5683, 0.8202], ["O", 0.6265, 0.6226, 0.9862], ["La", 0.2983, 0.4904, 0.8852], ["O", 0.5923, 0.8109, 0.5397], ["O", 0.4755, 0.7788, 0.95], ["Zr", 0.3061, 0.1377, 0.8439]]}, "definitions": "The barrier for holes is the channel's valence edge less the insulator's, and that for electrons is the insulator's conduction edge less the channel's. By our own rule, the glass's valence edge passes over one filled level for every 20 anions, which in oxides usually puts it 0.2 to 0.7 eV under the highest, and with nitrogen can put it further. Its conduction edge passes over up to as many empty levels that are spread over fewer than ten atoms.", "run_times": ["r²SCAN and HSE06 on the channel's crystal in our DFT code (8 atoms): 26 s on 16 vCPUs (Intel Xeon).", "melt, quench and vibrations of the glass with PET-MAD, 6 runs (100 atoms): 2,197 to 2,716 s each on 4 vCPUs (AMD EPYC).", "r²SCAN relaxation of the glass in our DFT code, 6 runs (100 atoms): 167 to 1,066 s each on 16 vCPUs (AMD EPYC, Intel Xeon).", "levels of the glass in our DFT code, once with HSE06 and twice with dielectric-dependent PBE0, 6 runs (100 atoms): 274 to 711 s each on 16 vCPUs (AMD EPYC, Intel Xeon).", "melt and quench of the insulator on the channel with PET-MAD, 10 runs (212 atoms): 546 to 983 s each on 16 vCPUs (AMD EPYC, Intel Xeon).", "r²SCAN relaxation of the stack in our DFT code, 10 runs (212 atoms): 111 to 246 s each on 16 vCPUs (AMD EPYC, Intel Xeon)."]}